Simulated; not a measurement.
{"formula": "In(SeO3)Cl", "space_group": "Pbca", "property": "phonon spectrum", "method": {"name": "harmonic phonons by finite displacements in r²SCAN+rVV10", "program": "The DFT code for the forces and phonopy 4.13 for the interpolation, with our own scripts for the force constants and sums", "known_error": "In our tests of r²SCAN on insulators without moments, the highest optical frequency at Γ, without any longitudinal shift, was typically 1.3% from the measured one (91 crystals) and the entropy at 298 K 1.2% (62), with nine in ten within about 6 and 4%, but one soft polar mode was 30% too low."}, "notes": ["The force constants are from frozen waves at 8 distinct wavevectors, on a superlattice that is at least 14 Å across.", "The LO–TO splitting is from Born charges and ε∞ found by perturbation theory with r²SCAN.", "The optical frequencies at Γ are without the shift of the longitudinal modes.", "The sums over the modes are given whether or not the crystal survives to each temperature, and leave out anharmonicity and thermal expansion.", "An instability between the calculated wavevectors could be missed, as could a weak one to a uniform strain.", "The Debye temperature is that of a Debye spectrum with the same mean frequency, and can lie far from the usual one, which rests on the sound waves.", "The dispersion's lines are in the reciprocal axes of the conventional cell, and run from Γ up to the wave that doubles the primitive cell. A point with * is interpolated, which is least sure for the lowest branches, and can make a real mode imaginary. At ζ = 0 the longitudinal modes have their shift for that direction. Only the lowest and the highest modes are listed, and … stands for the rest.", "Wavevectors q are in the reciprocal axes of the conventional cell.", "The remaining notes are on the crystal's structure and ground state.", "The gap in r²SCAN+rVV10 is typically 20 to 30% too narrow, by our tests."], "caution": "Some of these results are doubtful; see the notes after them.", "values": {"has_imaginary_modes": null, "highest_frequency_cm-1": 892, "optical_frequencies_at_gamma_cm-1": [9, 20, 46, 59, 59, 63, 64, 64, 71, 72, 72, 72, 75, 81, 82, 82, 86, 88, 89, 90, 90, 98, 98, 101, 104, 125, 125, 126, 126, 129, 131, 132, 133, 134, 136, 137, 144, 144, 146, 151, 156, 157, 162, 168, 169, 171, 172, 173, 176, 176, 177, 177, 180, 181, 184, 188, 195, 200, 203, 205, 207, 207, 208, 210, 210, 211, 214, 236, 236, 238, 239, 244, 245, 253, 254, 258, 258, 259, 271, 272, 274, 276, 279, 285, 287, 329, 330, 349, 349, 352, 353, 353, 354, 356, 358, 361, 361, 371, 371, 373, 375, 416, 417, 422, 423, 440, 441, 454, 456, 481, 481, 483, 483, 506, 506, 514, 514, 600, 603, 620, 623, 638, 641, 696, 752, 753, 754, 756, 758, 777, 778, 787, 788, 840, 844, 844, 849, 851, 852, 853, 854], "highest_longitudinal_frequency_at_gamma_cm-1": 892, "frequencies_at_zone_boundary_cm-1": {"q = (0, 1/2, 0)": [6, 6, 13, 13, 31, 31, 62, 62, 62, 62, 66, 66, 72, 72, 73, 73, 81, 81, 86, 86, 88, 88, 90, 90, 98, 98, 103, 103, 125, 125, 126, 126, 131, 131, 132, 132, 135, 135, 145, 145, 146, 146, 154, 154, 160, 160, 169, 169, 170, 170, 175, 175, 179, 179, 180, 180, 181, 181, 192, 192, 203, 203, 205, 205, 207, 207, 211, 211, 212, 212, 236, 236, 239, 239, 244, 244, 255, 255, 257, 257, 271, 271, 278, 278, 278, 278, 291, 291, 329, 329, 349, 349, 353, 353, 354, 354, 359, 359, 361, 361, 371, 371, 374, 374, 417, 417, 423, 423, 440, 440, 457, 457, 481, 481, 483, 483, 506, 506, 514, 514, 602, 602, 622, 622, 640, 640, 752, 752, 754, 754, 758, 758, 778, 778, 788, 788, 841, 841, 848, 848, 851, 851, 853, 853], "q = (0, 0, 1/2)": [38, 38, 50, 50, 58, 58, 58, 58, 68, 68, 71, 71, 74, 74, 74, 74, 89, 89, 90, 90, 98, 98, 99, 99, 101, 101, 101, 101, 113, 113, 113, 113, 128, 128, 129, 129, 141, 141, 141, 141, 151, 151, 155, 155, 163, 163, 170, 170, 173, 173, 173, 173, 175, 175, 179, 179, 194, 194, 195, 195, 200, 200, 200, 200, 203, 203, 203, 203, 223, 223, 223, 223, 242, 242, 242, 242, 249, 249, 254, 254, 268, 268, 269, 269, 273, 273, 281, 281, 327, 327, 327, 327, 351, 351, 354, 354, 368, 368, 369, 369, 373, 373, 374, 374, 421, 421, 422, 422, 456, 456, 461, 461, 480, 480, 480, 480, 511, 511, 511, 511, 623, 623, 625, 625, 661, 661, 673, 673, 760, 760, 760, 760, 778, 778, 778, 778, 844, 844, 846, 846, 869, 869, 876, 876], "q = (0, 1/2, 1/2)": [45, 45, 45, 45, 58, 58, 58, 58, 69, 69, 69, 69, 74, 74, 74, 74, 90, 90, 90, 90, 98, 98, 98, 98, 101, 101, 101, 101, 113, 113, 113, 113, 128, 128, 128, 128, 141, 141, 141, 141, 153, 153, 153, 153, 167, 167, 167, 167, 173, 173, 173, 173, 177, 177, 177, 177, 194, 194, 194, 194, 200, 200, 200, 200, 203, 203, 203, 203, 223, 223, 223, 223, 242, 242, 242, 242, 251, 251, 251, 251, 271, 271, 271, 271, 276, 276, 276, 276, 327, 327, 327, 327, 352, 352, 352, 352, 369, 369, 369, 369, 373, 373, 373, 373, 421, 421, 421, 421, 458, 458, 458, 458, 480, 480, 480, 480, 511, 511, 511, 511, 624, 624, 624, 624, 667, 667, 667, 667, 760, 760, 760, 760, 778, 778, 778, 778, 845, 845, 845, 845, 872, 872, 872, 872], "q = (1/2, 0, 0)": [48, 48, 56, 56, 58, 58, 64, 64, 65, 65, 69, 69, 79, 79, 81, 81, 87, 87, 91, 91, 96, 96, 97, 97, 106, 106, 107, 107, 117, 117, 119, 119, 120, 120, 122, 122, 133, 133, 136, 136, 148, 148, 151, 151, 159, 159, 161, 161, 177, 177, 178, 178, 180, 180, 182, 182, 203, 203, 205, 205, 211, 211, 216, 216, 220, 220, 222, 222, 227, 227, 232, 232, 238, 238, 238, 238, 239, 239, 241, 241, 262, 262, 263, 263, 271, 271, 272, 272, 343, 343, 344, 344, 349, 349, 350, 350, 363, 363, 365, 365, 367, 367, 371, 371, 430, 430, 431, 431, 433, 433, 433, 433, 493, 493, 494, 494, 512, 512, 514, 514, 610, 610, 613, 613, 655, 655, 664, 664, 777, 777, 787, 787, 790, 790, 802, 802, 848, 848, 848, 848, 849, 849, 852, 852], "q = (1/2, 1/2, 0)": [51, 51, 51, 51, 62, 62, 62, 62, 66, 66, 66, 66, 80, 80, 80, 80, 88, 88, 88, 88, 98, 98, 98, 98, 106, 106, 106, 106, 118, 118, 118, 118, 121, 121, 121, 121, 135, 135, 135, 135, 150, 150, 150, 150, 160, 160, 160, 160, 178, 178, 178, 178, 181, 181, 181, 181, 204, 204, 204, 204, 214, 214, 214, 214, 220, 220, 220, 220, 230, 230, 230, 230, 238, 238, 238, 238, 239, 239, 239, 239, 263, 263, 263, 263, 272, 272, 272, 272, 344, 344, 344, 344, 349, 349, 349, 349, 364, 364, 364, 364, 370, 370, 370, 370, 430, 430, 430, 430, 433, 433, 433, 433, 494, 494, 494, 494, 513, 513, 513, 513, 611, 611, 611, 611, 660, 660, 660, 660, 780, 780, 780, 780, 798, 798, 798, 798, 848, 848, 848, 848, 850, 850, 850, 850], "q = (1/2, 0, 1/2)": [56, 56, 56, 56, 65, 65, 65, 65, 76, 76, 76, 76, 78, 78, 78, 78, 93, 93, 93, 93, 95, 95, 95, 95, 113, 113, 113, 113, 116, 116, 116, 116, 133, 133, 133, 133, 135, 135, 135, 135, 149, 149, 149, 149, 151, 151, 151, 151, 178, 178, 178, 178, 180, 180, 180, 180, 207, 207, 207, 207, 211, 211, 211, 211, 215, 215, 215, 215, 218, 218, 218, 218, 233, 233, 233, 233, 234, 234, 234, 234, 263, 263, 263, 263, 269, 269, 269, 269, 351, 351, 351, 351, 352, 352, 352, 352, 362, 362, 362, 362, 362, 362, 362, 362, 434, 434, 434, 434, 435, 435, 435, 435, 503, 503, 503, 503, 503, 503, 503, 503, 640, 640, 640, 640, 646, 646, 646, 646, 775, 775, 775, 775, 777, 777, 777, 777, 854, 854, 854, 854, 856, 856, 856, 856], "q = (1/2, 1/2, 1/2)": [59, 59, 59, 59, 62, 62, 62, 62, 76, 76, 76, 76, 78, 78, 78, 78, 93, 93, 93, 93, 95, 95, 95, 95, 114, 114, 114, 114, 115, 115, 115, 115, 133, 133, 133, 133, 136, 136, 136, 136, 150, 150, 150, 150, 151, 151, 151, 151, 179, 179, 179, 179, 180, 180, 180, 180, 208, 208, 208, 208, 209, 209, 209, 209, 216, 216, 216, 216, 217, 217, 217, 217, 232, 232, 232, 232, 234, 234, 234, 234, 263, 263, 263, 263, 268, 268, 268, 268, 351, 351, 351, 351, 352, 352, 352, 352, 362, 362, 362, 362, 362, 362, 362, 362, 434, 434, 434, 434, 435, 435, 435, 435, 503, 503, 503, 503, 503, 503, 503, 503, 642, 642, 642, 642, 644, 644, 644, 644, 775, 775, 775, 775, 777, 777, 777, 777, 854, 854, 854, 854, 856, 856, 856, 856]}, "dispersion_cm-1": {"(ζ, 0, 0)": {"ζ = 0": [0, 0, 0, 9, 20, 46, 59, 59, 63, 64, 64, 71, 72, 73, 73, 75, 81, 82, "…", 849, 851, 852, 853, 854], "ζ = 1/4*": [19, 33, 38, 45, 57, 58, 59, 60, 64, 64, 68, 70, 75, 76, 76, "…", 848, 850, 851, 852, 853], "ζ = 1/2": [48, 48, 56, 56, 58, 58, 65, 65, 65, 65, 69, 69, 79, 79, 81, 81, 87, 87, 91, 91, 96, 96, 97, 97, 106, 106, 107, 107, 117, 117, "…", 802, 802, 848, 848, 848, 848, 849, 849, 852, 852]}, "(0, ζ, 0)": {"ζ = 0": [0, 0, 0, 9, 20, 46, 59, 59, 63, 64, 64, 71, 72, 73, 73, 75, 81, 82, "…", 849, 851, 852, 853, 854], "ζ = 1/4*": [3, 7, 8, 16, 18, 42, 60, 61, 63, 63, 63, 70, 72, 72, 73, "…", 849, 851, 851, 853, 854], "ζ = 1/2": [6, 6, 13, 13, 31, 31, 62, 62, 63, 63, 66, 66, 72, 72, 73, 73, 81, 81, 86, 86, 88, 88, 90, 90, 97, 97, 103, 103, 125, 125, "…", 787, 787, 841, 841, 848, 848, 851, 851, 853, 853]}, "(0, 0, ζ)": {"ζ = 0": [0, 0, 0, 9, 20, 46, 59, 59, 63, 64, 64, 71, 72, 73, 73, 75, 81, 82, "…", 849, 851, 852, 853, 892], "ζ = 1/4*": [18, 33, 34, 41, 43, 44, 57, 63, 63, 67, 67, 69, 72, 72, 79, "…", 845, 861, 862, 866, 888], "ζ = 1/2": [38, 38, 50, 50, 58, 58, 58, 58, 68, 68, 71, 71, 74, 74, 74, 74, 89, 89, 90, 90, 98, 98, 99, 99, 101, 101, 101, 101, 113, 113, "…", 778, 778, 844, 844, 846, 846, 869, 869, 876, 876]}}, "density_of_states": {"bin_width_cm-1": 50, "percent_of_modes": [2, 15, 12, 12, 14, 6, 3, 8, 5, 3, 3, 0, 4, 2, 0, 5, 3, 3]}, "mean_frequency_cm-1": 314, "mean_frequency_by_element_cm-1": {"In": 154, "Se": 263, "Cl": 178, "O": 429}, "debye_temperature_of_the_mean_frequency_K": 602, "widest_gap_cm-1": 86, "branch_groups": [{"branches": 88, "range_cm-1": [0, 293], "kinetic_energy_percent": {"O": 28, "Cl": 27, "In": 26, "Se": 20}}, {"branches": 16, "range_cm-1": [325, 375], "kinetic_energy_percent": {"O": 73, "Se": 19}}, {"branches": 8, "range_cm-1": [416, 461], "kinetic_energy_percent": {"O": 93}}, {"branches": 8, "range_cm-1": [480, 514], "kinetic_energy_percent": {"O": 93}}, {"branches": 16, "range_cm-1": [600, 827], "kinetic_energy_percent": {"O": 86, "Se": 14}}, {"branches": 8, "range_cm-1": [840, 892], "kinetic_energy_percent": {"O": 90}}], "zero_point_energy_meV_per_atom": 58.3, "vibrational_free_energy_meV_per_atom": {"50 K": 58, "100 K": 55, "200 K": 42, "298 K": 20, "600 K": -84, "1000 K": -278}, "vibrational_entropy_J_per_K_mol_atoms": {"50 K": 2.6, "100 K": 8.0, "200 K": 17.5, "298 K": 24.9, "600 K": 40.2, "1000 K": 52.4}, "isochoric_heat_capacity_J_per_K_mol_atoms": {"50 K": 4.9, "100 K": 10.7, "200 K": 16.9, "298 K": 20.0, "600 K": 23.3, "1000 K": 24.3}, "isochoric_specific_heat_at_298_K_J_per_g_K": 0.432, "mean_on_site_force_constant_N_per_m": {"In": 228, "Se": 531, "Cl": 80, "O": 231}, "rms_displacement_along_one_axis_at_298_K_Å": null, "rms_displacement_along_one_axis_at_0_K_Å": null, "rms_displacement_by_axis_at_298_K_Å": null}, "structure": {"cell": {"a": 7.052, "b": 16.077, "c": 7.061}, "sites": [["In", "8c", 0.0839, 0.1537, 0.2492], ["Se", "8c", 0.1692, 0.6585, 0.6848], ["Cl", "8c", 0.1675, 0.5426, 0.1914], ["O", "8c", -0.0246, 0.6513, 0.5457], ["O", "8c", 0.1365, 0.1562, 0.5451], ["O", "8c", 0.1657, 0.732, 0.219]], "relaxed_in": "r²SCAN+rVV10", "starting_structure": "a calculated one from the Materials Project"}, "ground_state": {"method": "r²SCAN+rVV10", "program": "dft", "energy_above_hull_meV_per_atom": 0, "magnetic_order": "none"}, "notes_on_the_results": {"notes": ["The mode of 6 cm⁻¹ at q = (0, 1/2, 0) is within the calculation's noise of zero, and so might be imaginary.", "The zone's boundary is listed only where a wave doubles the cell. The softest mode there has 41% of its kinetic energy on In, 29% on Se, 17% on O and 13% on Cl, and moves the atoms mostly along a.", "A mode at Γ or on the zone's boundary is too soft, beside the calculation's noise, to be sure of its frequency or that it's real, so the displacements are unsettled and may be far off, and the sums at 50 to 200 K are less sure than the rest."]}, "run_times": {"this_property": ["r²SCAN+rVV10 single point, 164 runs: from 19 s (48 atoms, 32 k-points) to 3.1 min (96 atoms, 16 k-points) on 16 vCPUs, summing to 2.8 h.", "r²SCAN DFPT permittivity and Born charges with their ground state (48 atoms, 18 k-points, further k-points of its own for the field's response): 62 s on 16 vCPUs (Intel Xeon).", "phonopy, phonon spectrum and thermal properties from given force constants (48 atoms): 9 s on 4 vCPUs (AMD EPYC).", "phonopy, phonon density of states from given force constants (48 atoms): 3 s on 4 vCPUs (AMD EPYC).", "phonopy, phonon dispersion from given force constants (48 atoms): 2 s on 4 vCPUs (AMD EPYC).", "Together these used 45 vCPU-hours."]}}